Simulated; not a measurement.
{"formula": "K3PuSb2Se6", "space_group": "C2/m", "property": "magnetic ground state among collinear orders", "method": {"name": "r²SCAN+rVV10", "program": "dft", "known_error": "On compounds of Ce, Yb and the actinides in our tests, it told rightly whether a magnet has a net moment or is an antiferromagnet in 29 of 41, and gave moments to 30 of 43 that have no magnetic order."}, "notes": ["The moments are spins alone, and a site's is that within a sphere whose radius is about 0.4 of its atom's shortest bond.", "The values with spin–orbit coupling rest on a further run, with no atom moved and the spins started along c. All the others leave it out. A small change in an actinide's spin doesn't show that the coupling matters little.", "A partly filled 5f shell has several states in r²SCAN, and a calculation can end in one that is up to 0.1 eV per atom above the lowest, with another gap and another ranking of the magnetic orders.", "The moments on plutonium are the spins alone, without the orbital moment, which opposes the spin and is usually as large or larger. The real moments on plutonium, and their order, may be quite different, or they may vanish. With five 5f electrons plutonium's real moment is about 1 μB at most, and with six it is zero, so a larger spin here doesn't mean a larger real moment.", "r²SCAN puts the filled 5f levels of plutonium too high and the empty ones too low, so the real gap may be much wider than r²SCAN's.", "With spin–orbit coupling a gap in r²SCAN+rVV10 is usually too narrow, so it needn't be nearer the real one than the gap without."], "caution": "Some of these results are doubtful; see the notes after them.", "structure": {"cell": {"a": 7.335, "b": 12.691, "c": 7.941, "beta": 108.02}, "sites": [["K", "2a", 0, 0, 0], ["K", "4g", 0, 0.3326, 0], ["Pu", "2d", 0, 0.5, 0.5], ["Sb", "4h", 0, 0.1668, 0.5], ["Se", "4i", 0.2325, 0, 0.7113], ["Se", "8j", 0.2384, 0.3316, 0.709]], "relaxed_in": "r²SCAN+rVV10", "starting_structure": "a calculated one from the Alexandria database"}, "values": {"magnetic_order": "antiferromagnetic", "kind_of_order_is_decided_in_this_method": false, "net_moment_μB_per_formula_unit": 0.0, "site_moments_μB": {"Pu": [4.83, -4.83]}, "with_spin_orbit": {"sizes_of_spin_moments_μB": {"Pu": 4.66}}, "without_it_on_the_same_k_points": {"sizes_of_spin_moments_μB": {"Pu": 4.83}}}, "ground_state": {"method": "r²SCAN+rVV10", "program": "dft", "energy_above_hull_meV_per_atom": 15}, "notes_on_the_results": {"notes": ["By their coarse meshes of k-points, the list's energies can be several meV off.", "The magnetic order is undecided, since the lowest states are too close to rank with confidence. One of them has a net moment of 5.0 μB per formula unit, and the values are for another. Spins are opposed in 2/3 of the Pu–Pu pairs at 7.33 Å and in all at 7.94 Å. The spins form alternating (1 1 −1) layers, 5.5 Å apart. With its spins parallel, the net moment is 5.00 μB per formula unit, which counts the spin outside the spheres too.", "This is the lowest state found from seven collinear starts. The list's distances and energies, per Pu, are from rougher runs with fewer k-points, on the structure relaxed from parallel spins. With the full k-points, and relaxed only where that promised a gain, this state lies 0.5 meV per Pu below parallel spins. Relaxing this order promised next to no gain, so its structure is the one to which the parallel start relaxed. The list leaves out further states, from +16.9 up.", "The ground state's band edges weren't searched for again with spin–orbit coupling, so its gap with that may be too wide."]}}